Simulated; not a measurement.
{"material": "HfO2 with Ti on 25% of the cation sites, stress-free", "wanted": "its permittivity, stiffness and piezoelectric constants", "series": ["HfO2 with 8 X on cation sites, in a cell of 32 formula units, stress-free: the element X changes", "HfO2 with n Ti on cation sites, in a cell of 32 formula units, stress-free: the number n changes", "Fluorite oxides with 8 Ti on cation sites, in a cell of 32 formula units, stress-free: the host changes"], "method": "Plane-wave PAW DFT in our DFT code, at 0 K, in a neutral periodic cell of 32 formula units, Hf24Ti8O64, with a smooth cutoff centred at 570 eV (510 in HSE06). Structures were searched with the learned potential PET-MAD, and relaxed on the forces of r²SCAN+rVV10. The cations are in one fixed quasi-random arrangement. The search for the tetragonal phase leans against forms in which Hf and Zr lose their eighth bond, so such a form can lie lower. The cell's edges are relaxed and its angles held, but for the monoclinic one. Values in r²SCAN, PBEsol, LDA and HSE06 are each relaxed again in that functional, on its own lattice. Gaps are between the last filled and the first empty level on four k-points that include Γ, after a search for lower electronic states. Optical permittivities and Born charges are by perturbation theory, on k-points that our DFT code refines. The ions' harmonic response, the stiffness and the Berry phases are by finite differences on the k-point (¼, ¼, ¼), and in HSE06 on those four points.", "definitions": "Permittivities are relative and at fixed strain, stiffnesses are at fixed field, and piezoelectric constants are the proper ones. All are those of one domain, with no part from moving walls, hopping defects or a change of phase. Axes 1, 2 and 3 are x, y and z, which lie along or near each cell's a, b and c. In the polar phase a is the long axis, and c points along the polarisation as counted from the fluorite structure. The tetragonal phase has a cell like the fluorite's, and its fourfold axis is that of its largest shift, which is usually a. d33f is along c, with the plane across it clamped. A mean is a third of the trace. The effective polar frequency is that at which one vibration with all the Born charges' strength would give the ions' part of the permittivity. The shifts are means along axis 3, for a field or a strain along it, and linearity is tested only there. Coordinations are Hoppe's effective ones.", "known_errors": ["Mean errors of r²SCAN+rVV10 against measurements at room temperature, with marks that were set beforehand: monoclinic and polar fluorites' static permittivity, 17% on 4 values (mark 25%); bulk yttria-stabilised zirconia's static permittivity, 21% on 4 values (mark 20%) and 44% on 1 change with doping, which misses; doped tetragonal and cubic films' static permittivity, 41% on 6 values (mark 25%), which misses; yttria-stabilised zirconia's optical permittivity, 9% on 1 value (mark 10%).", "For HfO2 and its alloys alone, the sizes were off by these amounts: static permittivity −31 to +145% (8 values).", "For ZrO2 and its alloys alone, the sizes were off by these amounts: static permittivity −11 to +27% (6 values); optical permittivity +9% (1 value).", "Laboratories differ by up to about half on these permittivities. Stiffnesses, piezoelectric constants, strained films and uncompensated vacancies weren't checked against measurements.", "Against denser k-meshes, in one or two doped cells, the semilocal permittivities, stiffnesses and e33 moved by 0.2% at most, and the shears' e by under 2%, but the one k-point splits tetragonal HfO2's two equal principal values by up to 6%.", "In 16 polar cells VASP, along our DFT code's patterns of shifts, differed on average by 2.9% in the ions' part of ε33, 3.7% in e33 and 0.6% in C33.", "In 3 doped hafnias, the standard deviation between two or three quasi-random arrangements was 0 to 2% in the monoclinic phase's mean static permittivity, 1 to 5% in the polar one's, 18 to 39% in the tetragonal one's and 7 to 43% in e33.", "In 5 doped zirconias, the standard deviation between two or three quasi-random arrangements was 0 to 1% in the monoclinic phase's mean static permittivity, 1 to 10% in the polar one's, 2 to 7% in the tetragonal one's and 3 to 32% in e33."], "phases": {"polar orthorhombic (Pca2₁)": {"mean_static_permittivity": {"r²SCAN+rVV10": 29.9, "PBEsol": 31.7, "LDA": 28.3}, "static_permittivity_11_22_33": {"r²SCAN+rVV10": [24.8, 34.1, 30.9], "PBEsol": [27.1, 36.6, 31.3], "LDA": [25.7, 32.6, 26.7]}, "mean_optical_permittivity": {"r²SCAN+rVV10": 5.29, "PBEsol": 5.78, "LDA": 5.83}, "e33_C_per_m2": {"r²SCAN+rVV10": -2.07, "PBEsol": -1.86, "LDA": -1.57}, "e31_C_per_m2": {"r²SCAN+rVV10": -4.15, "PBEsol": -3.78, "LDA": -2.37}, "e32_C_per_m2": {"r²SCAN+rVV10": -2.63, "PBEsol": -2.43, "LDA": -1.9}, "e15_C_per_m2": {"r²SCAN+rVV10": -0.84, "PBEsol": -0.82, "LDA": -0.47}, "e24_C_per_m2": {"r²SCAN+rVV10": 0.77, "PBEsol": 0.86, "LDA": 0.94}, "d33_pm_per_V": {"r²SCAN+rVV10": -2.5, "PBEsol": -2.1, "LDA": -1.9}, "d31_pm_per_V": {"r²SCAN+rVV10": -14.3, "PBEsol": -12.7, "LDA": -4.9}, "d32_pm_per_V": {"r²SCAN+rVV10": -2.8, "PBEsol": -2.7, "LDA": -2.3}, "d15_pm_per_V": {"r²SCAN+rVV10": -11.6, "PBEsol": -12.1, "LDA": -5.4}, "d24_pm_per_V": {"r²SCAN+rVV10": 8.5, "PBEsol": 10.6, "LDA": 10.8}, "d33f_pm_per_V": {"r²SCAN+rVV10": -5.48, "PBEsol": -5.14, "LDA": -3.99}, "C11_C22_C33_GPa": {"r²SCAN+rVV10": [268, 387, 383], "PBEsol": [272, 370, 367], "LDA": [376, 405, 394]}, "C23_C13_C12_GPa": {"r²SCAN+rVV10": [113, 58, 90], "PBEsol": [112, 66, 95], "LDA": [132, 108, 143]}, "C44_C55_C66_GPa": {"r²SCAN+rVV10": [87, 73, 123], "PBEsol": [80, 69, 116], "LDA": [87, 88, 134]}, "Hill_bulk_and_shear_moduli_GPa": {"r²SCAN+rVV10": [169, 105], "PBEsol": [170, 99], "LDA": [215, 112]}, "gap_eV": {"r²SCAN+rVV10": 3.05, "PBEsol": 2.68, "LDA": 2.67}, "lattice_constants_A": {"r²SCAN+rVV10": [5.194, 4.939, 4.986], "PBEsol": [5.188, 4.938, 4.983], "LDA": [5.128, 4.897, 4.936]}, "no_value": {"r²SCAN": "It relaxed to a structure nearer to the Pbcn phase. It ended 0.09 Å rms from the pure Pbcn phase, with 0 atoms over 0.7 Å from its sites, and 0% of the way to the monoclinic phase.", "HSE06": "It relaxed to a structure nearer to the Pbcn phase. It ended 0.10 Å rms from the pure Pbcn phase, with 0 atoms over 0.7 Å from its sites, and 0% of the way to the monoclinic phase."}, "what_explains_them_in_r²SCAN+rVV10": {"volume_per_cation_site_A3": 31.98, "density_g_per_cm3": 9.235, "by_element": {"Ti": {"coordination": 6.1, "bond_A": 2.018, "bader_charge_e": 2.36, "mean_born_charge_e": 5.27, "shift_against_O_pm_per_MV_per_cm": 1.25, "shift_against_O_pm_per_percent_of_strain": -1.55}, "Hf": {"coordination": 6.7, "bond_A": 2.12, "bader_charge_e": 2.73, "mean_born_charge_e": 5.31, "shift_against_O_pm_per_MV_per_cm": 0.88, "shift_against_O_pm_per_percent_of_strain": -1.23}, "O": {"coordination": 3.3, "bond_A": 2.09, "bader_charge_e": -1.32, "mean_born_charge_e": -2.65}}, "largest_shear_stress_that_the_held_shape_leaves_GPa": 0.4, "anions'_mean_polar_shift_A": 0.273, "effective_polar_frequency_per_cm": 277, "ions'_part_of_the_permittivity_33": {"linear": 25.7, "between fields of ±1 MV/cm": 25.8}, "with_the_ions_clamped": {"e33_C_per_m2": 0.67, "C33_GPa": 458}, "ions'_part_of_e33_C_per_m2": {"linear": -2.74, "between strains of ±0.5%": -2.75}}}, "tetragonal (P4₂/nmc)": {"not_found": "It relaxed to a structure nearer to the polar phase. It ended 0.26 Å rms from the pure polar phase, with 0 atoms over 0.7 Å from its sites, and 40% of the way to the Pbcn phase."}, "monoclinic (P2₁/c)": {"mean_static_permittivity": {"r²SCAN+rVV10": 21.8, "r²SCAN": 22.3, "PBEsol": 22.5, "LDA": 21.4, "HSE06": 22.4}, "static_permittivity's_principal_values": {"r²SCAN+rVV10": [16.4, 22.8, 26.3], "r²SCAN": [16.7, 22.8, 27.4], "PBEsol": [17.1, 23.2, 27.1], "LDA": [16.3, 22.4, 25.4], "HSE06": [16.6, 21.8, 28.8]}, "mean_optical_permittivity": {"r²SCAN+rVV10": 5.09, "r²SCAN": 5.04, "PBEsol": 5.52, "LDA": 5.57, "HSE06": 4.62}, "Hill_bulk_and_shear_moduli_GPa": {"r²SCAN+rVV10": [180, 95]}, "gap_eV": {"r²SCAN+rVV10": 3.1, "r²SCAN": 3.11, "PBEsol": 2.72, "LDA": 2.72, "HSE06": 4.45}, "lattice_constants_A": {"r²SCAN+rVV10": [5.223, 5.018, 5.11], "r²SCAN": [5.257, 5.041, 5.109], "PBEsol": [5.225, 5.021, 5.108], "LDA": [5.163, 4.971, 5.072], "HSE06": [5.267, 5.052, 5.097]}, "what_explains_them_in_r²SCAN+rVV10": {"angles_deg": [90.0, 90.0, 99.3], "volume_per_cation_site_A3": 33.04, "density_g_per_cm3": 8.938, "by_element": {"Ti": {"coordination": 6.0, "bond_A": 2.007, "bader_charge_e": 2.35, "mean_born_charge_e": 5.1, "shift_against_O_pm_per_MV_per_cm": 0.81}, "Hf": {"coordination": 6.7, "bond_A": 2.116, "bader_charge_e": 2.72, "mean_born_charge_e": 5.25, "shift_against_O_pm_per_MV_per_cm": 0.52}, "O": {"coordination": 3.3, "bond_A": 2.089, "bader_charge_e": -1.31, "mean_born_charge_e": -2.61}}, "largest_shear_stress_that_the_held_shape_leaves_GPa": 0.3, "effective_polar_frequency_per_cm": 329, "ions'_part_of_the_permittivity_33": {"linear": 17.5, "between fields of ±1 MV/cm": 17.5}}}}, "changes": {"from": "HfO2, stress-free", "the polar phase's mean static permittivity": {"r²SCAN+rVV10": 9.0, "PBEsol": 9.4, "LDA": 7.2, "methods_agree_on_the_sign": "yes"}, "the polar phase's e33, in C/m²": {"r²SCAN+rVV10": -0.67, "PBEsol": -0.52, "LDA": -0.1, "methods_agree_on_the_sign": "yes"}, "the polar phase's d33 with its plane clamped, in pm/V": {"r²SCAN+rVV10": -2.06, "PBEsol": -1.72, "LDA": -0.35, "methods_agree_on_the_sign": "yes"}, "the monoclinic phase's mean static permittivity": {"r²SCAN+rVV10": 4.5, "r²SCAN": 4.7, "PBEsol": 4.3, "LDA": 3.9, "HSE06": 5.4, "methods_agree_on_the_sign": "yes"}}, "r²SCAN+rVV10_structure_of_the_polar_phase": {"cell_A": [[10.389, 0.0, 0.0], [0.0, 9.877, 0.0], [0.0, 0.0, 9.972]], "fractional_positions": {"Ti": "0.9815 0.9974 0.9985; 0.7672 0.4916 0.7480; 0.5130 0.7484 0.7471; 0.4755 0.4974 0.4956; 0.5153 0.2605 0.2543; 0.2687 0.4943 0.7475; 0.2691 0.4879 0.2507; 0.2332 0.2583 0.9973", "Hf": "0.9863 0.9913 0.4998; 0.0152 0.7578 0.7507; 0.0161 0.7581 0.2461; 0.9830 0.4889 0.9976; 0.9854 0.4906 0.5030; 0.0171 0.2588 0.7553; 0.0197 0.2597 0.2506; 0.7643 0.9878 0.7499; 0.7667 0.9944 0.2472; 0.7334 0.7551 0.9959; 0.7333 0.7547 0.4999; 0.7644 0.4896 0.2531; 0.7304 0.2601 0.0042; 0.7335 0.2617 0.5031; 0.4864 0.9940 0.9940; 0.4862 0.9899 0.5037; 0.5148 0.7588 0.2483; 0.4804 0.4866 0.0063; 0.5176 0.2639 0.7505; 0.2659 0.9912 0.7528; 0.2655 0.9958 0.2465; 0.2352 0.7577 0.0016; 0.2372 0.7543 0.4983; 0.2382 0.2633 0.5027", "O": "0.8641 0.8524 0.8729; 0.8850 0.8526 0.6236; 0.8650 0.8538 0.3730; 0.8891 0.8596 0.1193; 0.9310 0.5856 0.8154; 0.8134 0.5853 0.5733; 0.9330 0.5897 0.3210; 0.8145 0.5884 0.0722; 0.8585 0.3577 0.8719; 0.8874 0.3546 0.6269; 0.8671 0.3542 0.3758; 0.8847 0.3524 0.1245; 0.9367 0.0850 0.8254; 0.8175 0.0887 0.5716; 0.9344 0.0899 0.3200; 0.8215 0.0873 0.0638; 0.6080 0.8789 0.8676; 0.6326 0.8871 0.6236; 0.6158 0.8983 0.3714; 0.6366 0.8945 0.1195; 0.6835 0.6486 0.8076; 0.5574 0.6504 0.5659; 0.6810 0.6602 0.3188; 0.5640 0.6591 0.0691; 0.6130 0.3940 0.8811; 0.6444 0.3955 0.6361; 0.6048 0.3947 0.3842; 0.6294 0.3954 0.1327; 0.6800 0.1524 0.8290; 0.5703 0.1588 0.5742; 0.6825 0.1687 0.3139; 0.5641 0.1611 0.0786; 0.3639 0.8524 0.8731; 0.3892 0.8455 0.6277; 0.3668 0.8610 0.3734; 0.3853 0.8619 0.1224; 0.4342 0.5965 0.8160; 0.3143 0.5825 0.5740; 0.4291 0.5907 0.3290; 0.3164 0.5885 0.0826; 0.3564 0.3618 0.8754; 0.3916 0.3608 0.6210; 0.3623 0.3630 0.3716; 0.3864 0.3491 0.1308; 0.4355 0.0899 0.8159; 0.3185 0.0878 0.5695; 0.4366 0.1044 0.3177; 0.3115 0.0999 0.0601; 0.1121 0.8928 0.8786; 0.1370 0.8932 0.6250; 0.1181 0.8901 0.3734; 0.1361 0.8954 0.1240; 0.1876 0.6470 0.8152; 0.0662 0.6630 0.5656; 0.1883 0.6484 0.3134; 0.0654 0.6592 0.0639; 0.1153 0.3904 0.8813; 0.1414 0.3994 0.6344; 0.1180 0.3959 0.3774; 0.1445 0.3871 0.1274; 0.1882 0.1628 0.8254; 0.0693 0.1619 0.5732; 0.1830 0.1591 0.3239; 0.0654 0.1527 0.0633"}}, "run_times": ["one phase's search with PET-MAD, and its r²SCAN+rVV10 relaxations in our DFT code, 6 runs (96 atoms): 185 to 731 s each on 8 vCPUs (AMD EPYC, Intel Xeon).", "r²SCAN+rVV10 relaxations and responses to fields and strains, for 2 phases, in our DFT code (96 atoms): 2,806 s on 16 vCPUs (AMD EPYC).", "the phases relaxed again in r²SCAN, in our DFT code, with steps from PET-MAD (96 atoms): 249 s on 8 vCPUs (AMD EPYC).", "r²SCAN relaxations and responses to fields and strains, for 1 phase, in our DFT code (96 atoms): 649 s on 16 vCPUs (AMD EPYC).", "the phases relaxed again in PBEsol, in our DFT code, with steps from PET-MAD (96 atoms): 84 s on 8 vCPUs (AMD EPYC).", "PBEsol relaxations and responses to fields and strains, for 2 phases, in our DFT code (96 atoms): 1,360 s on 16 vCPUs (AMD EPYC).", "the phases relaxed again in LDA, in our DFT code, with steps from PET-MAD (96 atoms): 140 s on 8 vCPUs (AMD EPYC).", "LDA relaxations and responses to fields and strains, for 2 phases, in our DFT code (96 atoms): 1,303 s on 16 vCPUs (AMD EPYC).", "HSE06 relaxations and responses to fields and strains, for 2 phases, in our DFT code (96 atoms): 405 s on one H200."]}